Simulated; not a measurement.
{"material": "amorphous SiO₂/largely crystalline HfO₂ with an oxide layer of 75% Ti and 25% Dy", "family": "dipole layers between amorphous silica and largely crystalline hafnia", "design": {"dopant": "Dy", "codopant": "Ti", "share": 75}, "added_cations_1e14_per_cm2": {"Dy": 1.81, "Ti": 5.44}, "method": "Learned potentials made this structure. NEP89 quenched the two films, and PET-MAD relaxed them, and then, with every mass set to 25 u, melted the middle of the stack at 5000 K, held it at 3200 K for 4.5 ps, cooled it to 1400 K in 9 ps and then to 100 K, and relaxed it. r²SCAN in our DFT code at 500 eV (PAW, Γ point, dipole correction) then relaxed it for up to 12 steps, towards 0.12 eV/Å. Atoms tagged 0 stayed where the potentials put them, and those tagged 2 moved as one body. The undoped stacks' and crystalline oxides' values were calculated beforehand in our DFT code, with the same PAW files. A threshold shift is the vacuum step of a blank, which is the same stack with a layer of HfO₂, less this stack's. The learned potential is poor for open 4f shells, so it melted Y in place of Dy, and only the DFT relaxation tells the two apart. There Dy is trivalent, with its 4f electrons held in the core, so their levels are left out of the gap.", "check_against_measurements": "This method missed its check: for six elements, differences between mean shifts were 0.32 V off, where 0.25 was allowed and predicting no change gives 0.44. That supports a large change's direction, and not its size. The other quantities are unchecked. Measured with Dy alone, in other stacks: about −0.25 V from a 1 nm cap, of which an unknown share reached the interface (Van Elshocht et al., Journal of Vacuum Science and Technology B 27, 209, 2009). Measured with Ti alone, in other stacks: about +0.25 V for 1 nm of its oxide (Maeng et al., Applied Physics Letters 96, 082905, 2010).", "limits": "There is no silicon channel, gate metal or fixed charge, and the layer was put at the interface by hand. The potentials have no explicit long-range electrostatics. PET-MAD's energies favour large dipoles more than r²SCAN's do, so it probably exaggerates differences between layers. The slab's free faces can set its gap. The melt's height is fixed by an assumed volume for each oxide, which the added thickness mostly repeats.", "note": "This is one small glass. Its step scatters from glass to glass by 0.6 to 1.2 V, depending on the layer, so only the mean of many is a prediction. A state's shares are as our DFT code divides it among the atoms, and another division would give other shares.", "caution": "Some of these results are doubtful; see the notes after them.", "zero_of_the_shifts": "The blank only adds HfO₂ to HfO₂, which should shift nothing, yet its vacuum step lies 0.26 ± 0.05 V from that of the stack with no layer, for an unknown cause. So the zero of these shifts is unsure by about that much, and those from the blank were mostly more negative than the measured ones. This layer's mean shift is negative from the blank and positive from the stack with no layer, so the calculation doesn't show which way it moves a threshold.", "threshold_shift_of_all_cells_V": {"mean": -0.011, "standard_error": 0.064, "cells": 127, "mean_from_the_stack_with_no_layer": 0.257}, "r2SCAN": {"vacuum_step_hafnia_less_silica_eV": -0.768, "slab_gap_eV": 2.846, "highest_filled_state_shares": {"O": 0.96, "Si": 0.0, "Hf": 0.04, "Ti": 0.0, "Dy": 0.0}, "lowest_empty_state_shares": {"O": 0.21, "Si": 0.01, "Hf": 0.02, "Ti": 0.75, "Dy": 0.0}, "threshold_shift_V": -0.584, "largest_force_left_eV_per_angstrom": 0.715, "dopants": {"Dy": {"effective_coordination_number": 4.7, "oxygen_bond_angstrom": 2.206, "share_of_its_oxygens_on_Si": 0.5, "share_of_its_oxygens_on_Hf": 0.4}, "Ti": {"effective_coordination_number": 4.0, "oxygen_bond_angstrom": 1.832, "share_of_its_oxygens_on_Si": 0.3, "share_of_its_oxygens_on_Hf": 0.65}}, "Si_O_Si_bridges": 43, "oxygens_on_one_Si": 10, "O_O_bonds": 0}, "structure_from_the_learned_potentials": {"cell_angstrom": [10.5, 10.5, 29.0], "elements": "O O O O Si O O Si O Si O Si O O O O O Si Si O O Si Si Si O Si O O O Si O O O Si Si O O O Si O Si O O Si O Si O O Si O O O O O Si O O O O O O Si O Si Si O O O Si O O Si O O Hf O O O O O Hf O Hf Hf O O O Hf Hf O Hf Hf O O Hf Hf O O O O O O O O O Hf O O Hf Hf O O O O O O O Hf O O O Hf Hf Hf O Hf Hf O O O Hf O O O Hf O O O Hf O Hf O Hf O O O O Ti O O Dy O O Ti O O Ti O Ti Ti O Ti O Dy O O O", "tags": "11101010110011101010101001111111010100000111000000000001100111001111000111221212221211212222211111112212122121221211212111211122221221122111212211111111111111111111111", "positions_angstrom": [[0.067, 4.382, 10.622], [7.655, 7.849, 10.002], [3.776, 5.108, 11.984], [5.884, 2.443, 5.597], [0.376, 2.908, 11.209], [0.564, 1.267, 5.512], [1.402, 5.91, 13.693], [8.22, 1.629, 8.397], [9.003, 5.891, 9.054], [4.255, 5.094, 10.388], [4.979, 0.571, 7.362], [3.121, 4.092, 7.78], [7.145, 2.933, 12.15], [0.63, 9.167, 10.018], [1.605, 5.87, 16.353], [8.508, 2.124, 5.357], [9.957, 9.826, 12.347], [9.2, 8.319, 5.974], [1.479, 8.09, 9.121], [8.0, 7.351, 5.368], [7.32, 8.137, 15.878], [5.835, 0.018, 8.615], [8.384, 9.817, 12.673], [1.862, 1.843, 8.874], [3.276, 1.653, 5.728], [4.424, 7.767, 9.152], [8.394, 2.108, 9.895], [3.189, 4.896, 9.197], [9.488, 6.655, 11.46], [7.906, 7.126, 11.493], [8.206, 10.212, 14.241], [0.954, 6.63, 9.596], [7.012, 6.582, 7.645], [10.148, 5.869, 10.186], [3.934, 6.487, 6.267], [2.996, 8.303, 9.679], [9.583, 1.3, 7.594], [5.411, 6.386, 5.572], [4.66, 1.943, 6.547], [0.157, 7.94, 5.325], [6.974, 6.236, 6.044], [1.34, 8.138, 12.425], [3.204, 1.921, 9.769], [1.009, 7.5, 13.857], [1.915, 0.639, 7.783], [9.534, 1.0, 5.99], [1.792, 3.168, 7.912], [2.84, 7.321, 5.408], [8.152, 7.243, 8.605], [7.395, 0.229, 8.209], [2.162, 9.77, 5.522], [4.149, 7.168, 7.708], [7.429, 4.682, 5.726], [3.195, 5.057, 6.492], [1.643, 8.293, 5.905], [5.601, 1.042, 9.881], [4.939, 6.543, 10.107], [9.048, 9.944, 5.723], [7.467, 2.858, 7.639], [7.702, 0.435, 11.765], [5.127, 3.7, 10.431], [8.177, 1.966, 11.49], [4.41, 3.12, 7.636], [1.981, 0.748, 6.137], [4.602, 2.119, 10.552], [0.679, 1.908, 9.963], [5.442, 9.015, 9.018], [4.352, 1.875, 12.144], [7.337, 3.072, 6.031], [9.196, 7.953, 7.577], [1.437, 8.235, 7.502], [0.833, 9.453, 11.608], [8.366, 0.708, 16.65], [2.231, 3.651, 17.914], [2.313, 0.586, 23.247], [0.561, 6.984, 23.671], [2.386, 9.219, 17.408], [2.317, 9.832, 21.663], [0.318, 1.456, 16.773], [5.814, 9.84, 21.659], [9.312, 0.587, 23.245], [5.814, 7.313, 21.86], [2.716, 1.899, 19.087], [5.813, 0.589, 23.244], [7.56, 8.463, 19.944], [2.373, 1.126, 14.754], [5.813, 2.063, 21.854], [9.258, 4.303, 19.587], [7.565, 8.426, 22.143], [7.564, 4.544, 23.616], [5.813, 5.839, 23.248], [0.565, 3.172, 22.145], [4.065, 4.543, 23.62], [1.603, 8.341, 15.126], [9.885, 0.796, 18.472], [10.218, 5.761, 15.779], [9.676, 2.279, 12.08], [7.079, 0.823, 19.228], [9.952, 7.274, 14.415], [6.082, 3.248, 17.556], [0.564, 4.542, 23.616], [9.314, 7.308, 21.85], [0.229, 3.694, 15.407], [7.567, 6.986, 23.67], [7.509, 3.356, 20.116], [7.564, 3.176, 22.142], [2.314, 7.305, 21.857], [2.6, 6.889, 18.602], [4.062, 8.424, 22.147], [9.311, 7.541, 19.164], [7.564, 9.794, 23.618], [0.562, 9.792, 23.614], [8.257, 5.851, 19.028], [2.314, 2.055, 21.855], [3.925, 3.365, 19.947], [4.422, 0.877, 19.452], [4.061, 6.985, 23.675], [5.955, 9.707, 19.556], [9.315, 2.058, 21.856], [7.553, 2.463, 14.946], [5.466, 9.177, 17.715], [2.29, 8.999, 19.418], [4.063, 3.175, 22.145], [3.533, 10.187, 15.83], [0.261, 5.769, 19.44], [2.044, 4.984, 19.492], [2.313, 5.835, 23.249], [5.813, 4.591, 21.661], [4.063, 1.735, 23.671], [4.065, 9.793, 23.62], [9.142, 2.707, 16.203], [7.562, 1.736, 23.669], [9.311, 9.836, 21.66], [4.124, 8.674, 20.07], [5.915, 2.442, 19.342], [9.314, 4.585, 21.659], [0.564, 1.733, 23.674], [0.551, 8.3, 20.04], [1.975, 2.712, 16.067], [3.091, 1.355, 17.156], [9.313, 5.838, 23.242], [3.848, 9.896, 13.775], [0.564, 8.421, 22.142], [2.316, 4.584, 21.664], [9.478, 9.424, 18.142], [3.042, 3.764, 14.612], [5.944, 4.916, 15.052], [2.417, 4.494, 13.148], [1.623, 3.11, 12.255], [9.8, 7.127, 17.154], [5.971, 4.395, 12.949], [1.889, 0.14, 11.85], [8.522, 4.698, 16.342], [7.088, 0.793, 15.343], [6.947, 5.957, 11.957], [0.773, 3.293, 20.006], [3.099, 0.768, 13.038], [1.242, 0.469, 19.275], [2.5, 7.39, 16.748], [6.586, 4.762, 16.657], [5.356, 0.473, 15.674], [5.782, 7.783, 16.66], [4.063, 7.9, 15.867], [9.248, 8.96, 15.967], [7.736, 8.37, 12.508], [5.85, 6.191, 17.505], [9.176, 2.769, 18.218]]}, "structure_after_r2SCAN": {"cell_angstrom": [10.5, 10.5, 29.0], "elements": "O O O O Si O O Si O Si O Si O O O O O Si Si O O Si Si Si O Si O O O Si O O O Si Si O O O Si O Si O O Si O Si O O Si O O O O O Si O O O O O O Si O Si Si O O O Si O O Si O O Hf O O O O O Hf O Hf Hf O O O Hf Hf O Hf Hf O O Hf Hf O O O O O O O O O Hf O O Hf Hf O O O O O O O Hf O O O Hf Hf Hf O Hf Hf O O O Hf O O O Hf O O O Hf O Hf O Hf O O O O Ti O O Dy O O Ti O O Ti O Ti Ti O Ti O Dy O O O", "tags": "11101010110011101010101001111111010100000111000000000001100111001111000111221212221211212222211111112212122121221211212111211122221221122111212211111111111111111111111", "positions_angstrom": [[0.159, 4.412, 10.556], [7.695, 7.857, 10.011], [3.862, 5.109, 11.876], [5.884, 2.443, 5.597], [0.456, 2.966, 11.204], [0.564, 1.267, 5.512], [1.793, 6.034, 13.686], [8.22, 1.629, 8.397], [9.018, 5.894, 9.041], [4.339, 5.118, 10.3], [4.979, 0.571, 7.362], [3.121, 4.092, 7.78], [7.175, 3.001, 12.091], [0.714, 9.243, 10.003], [2.382, 5.928, 16.244], [8.508, 2.124, 5.357], [10.151, 9.84, 12.359], [9.2, 8.319, 5.974], [1.51, 8.126, 9.117], [8.0, 7.351, 5.368], [8.123, 7.244, 15.664], [5.835, 0.018, 8.615], [8.592, 9.806, 12.768], [1.862, 1.843, 8.874], [3.276, 1.653, 5.728], [4.452, 7.78, 9.136], [8.415, 2.035, 9.918], [3.198, 4.924, 9.176], [9.514, 6.62, 11.466], [7.946, 7.145, 11.513], [8.504, 10.058, 14.381], [0.959, 6.684, 9.591], [7.012, 6.582, 7.645], [10.171, 5.888, 10.166], [3.934, 6.487, 6.267], [3.034, 8.321, 9.664], [9.583, 1.3, 7.594], [5.411, 6.386, 5.572], [4.66, 1.943, 6.547], [0.157, 7.94, 5.325], [6.974, 6.236, 6.044], [1.682, 8.24, 12.317], [3.242, 1.942, 9.721], [1.619, 7.683, 13.809], [1.915, 0.639, 7.783], [9.534, 1.0, 5.99], [1.792, 3.168, 7.912], [2.84, 7.321, 5.408], [8.152, 7.243, 8.605], [7.395, 0.229, 8.209], [2.162, 9.77, 5.522], [4.149, 7.168, 7.708], [7.429, 4.682, 5.726], [3.195, 5.057, 6.492], [1.643, 8.293, 5.905], [5.636, 1.04, 9.873], [5.016, 6.565, 10.052], [9.048, 9.944, 5.723], [7.467, 2.858, 7.639], [7.867, 0.502, 11.997], [5.226, 3.75, 10.229], [8.247, 2.011, 11.534], [4.41, 3.12, 7.636], [1.981, 0.748, 6.137], [4.674, 2.206, 10.432], [0.713, 1.909, 9.99], [5.477, 9.012, 8.994], [4.496, 2.063, 12.034], [7.337, 3.072, 6.031], [9.196, 7.953, 7.577], [1.437, 8.235, 7.502], [1.016, 9.531, 11.578], [9.197, 0.761, 16.6], [3.235, 3.73, 17.727], [3.394, 0.639, 23.064], [1.641, 7.038, 23.488], [3.284, 9.268, 17.237], [3.397, 9.886, 21.48], [1.185, 1.51, 16.565], [6.894, 9.893, 21.476], [10.393, 0.64, 23.062], [6.894, 7.366, 21.677], [3.723, 1.955, 18.882], [6.894, 0.643, 23.06], [8.615, 8.491, 19.843], [2.994, 1.177, 14.588], [6.894, 2.116, 21.67], [10.288, 4.349, 19.408], [8.645, 8.48, 21.96], [8.644, 4.597, 23.433], [6.894, 5.892, 23.065], [1.645, 3.225, 21.962], [5.145, 4.597, 23.437], [2.561, 8.389, 14.922], [10.838, 0.825, 18.302], [10.985, 5.866, 15.643], [9.741, 2.404, 12.089], [8.13, 0.84, 19.137], [10.626, 7.6, 14.494], [7.171, 3.093, 17.349], [1.644, 4.595, 23.433], [10.394, 7.361, 21.667], [1.087, 3.771, 15.195], [8.647, 7.04, 23.487], [8.563, 3.384, 19.932], [8.645, 3.23, 21.959], [3.394, 7.358, 21.674], [3.594, 6.96, 18.427], [5.143, 8.478, 21.964], [10.358, 7.572, 19.104], [8.644, 9.848, 23.435], [1.642, 9.845, 23.431], [9.263, 5.904, 18.943], [3.394, 2.108, 21.672], [4.992, 3.375, 19.757], [5.431, 0.874, 19.151], [5.142, 7.038, 23.492], [7.028, 9.69, 19.363], [10.395, 2.111, 21.672], [8.394, 2.424, 14.807], [7.117, 9.034, 17.452], [3.337, 9.107, 19.256], [5.143, 3.229, 21.962], [4.176, 10.201, 15.551], [1.305, 5.817, 19.312], [3.089, 5.044, 19.329], [3.394, 5.889, 23.065], [6.893, 4.644, 21.478], [5.143, 1.788, 23.488], [5.145, 9.847, 23.437], [10.013, 2.719, 16.023], [8.643, 1.79, 23.486], [10.392, 9.889, 21.477], [5.207, 8.707, 19.829], [6.954, 2.443, 19.218], [10.395, 4.638, 21.476], [1.644, 1.787, 23.491], [1.637, 8.366, 19.867], [2.801, 2.788, 15.939], [3.893, 1.389, 16.938], [10.394, 5.891, 23.059], [4.389, 9.913, 13.485], [1.645, 8.475, 21.959], [3.396, 4.637, 21.481], [10.378, 9.455, 18.058], [3.735, 3.829, 14.332], [6.529, 4.753, 15.022], [2.619, 4.476, 13.117], [1.719, 3.169, 12.221], [10.657, 7.168, 17.086], [5.986, 4.411, 12.982], [2.058, 0.23, 11.815], [9.379, 4.688, 16.173], [7.749, 0.928, 15.456], [6.936, 6.018, 11.979], [1.859, 3.34, 19.826], [3.464, 0.739, 12.863], [2.231, 0.542, 19.088], [3.35, 7.416, 16.607], [7.436, 4.722, 16.513], [5.988, 0.465, 15.552], [6.636, 7.499, 16.59], [4.969, 7.893, 15.808], [9.544, 8.849, 16.068], [7.886, 8.404, 12.521], [6.544, 5.949, 17.514], [10.195, 2.832, 18.034]]}, "notes_on_the_results": {"known_limit": "Where our DFT code holds a lanthanide's 4f shell in the core, it uses pslibrary's PAW files with an added f projector. That projector was set by agreement with VASP, so a repeat in VASP isn't wholly independent. "}, "run_times": ["melt and quench of 2 cells with the learned potential PET-MAD, 64 runs (167 atoms): 2,048 to 5,146 s each on 4 vCPUs (AMD EPYC, Intel Xeon).", "r²SCAN relaxation in our DFT code, 127 runs (167 atoms): 100 to 1,174 s each on 16 vCPUs (AMD EPYC, Intel Xeon).", "HSE06 single point in our DFT code, 4 runs (167 atoms): 507 to 1,115 s each on 16 vCPUs (AMD EPYC, Intel Xeon)."]}